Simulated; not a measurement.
{"formula": "CaTaSbO6", "space_group": "P-31c", "property": "electronic permittivity and Born charges", "method": {"name": "HSE06 perturbation theory, with the ions held, on the structure from r²SCAN", "program": "dft", "known_error": "In our tests of HSE06 on 19 crystals without moments, the electronic permittivity was typically 2% from the measured one, and at worst 35% too low."}, "notes": ["The indices and the reflectance, at normal incidence, hold well below the gap and above the vibrations, and the polarisability is by Clausius and Mossotti's relation. A single permittivity is a mean over directions, and the single index and the reflectance follow from the mean electronic permittivity. The principal indices are listed lowest first, and the birefringence is their spread.", "Tensors have x along a and y in the plane of a and b, and a Born tensor is that of the atom at its site's listed position, with a row for each direction of the field.", "The structure's stability wasn't tested in HSE06.", "The values leave out spin–orbit coupling.", "The remaining notes are on the crystal's structure and ground state.", "In a wide-gap oxide of Ti, V, Nb, Ta, Mo or W, the gap in r²SCAN is typically 0 to 15% below the measured edge of absorption, by our tests."], "values": {"electronic_permittivity": 3.55, "refractive_index": 1.88, "principal_refractive_indices": [1.705, 1.966, 1.966], "birefringence": 0.26, "reflectance_below_the_gap": 0.094, "electronic_polarisability_Å3_per_formula_unit": 13.2, "electronic_permittivity_tensor": [[3.86, 0, 0], [0, 3.86, 0], [0, 0, 2.91]], "born_charges_e": [{"site": "Ca", "mean": 2.66, "tensor": [[2.49, 0.1, 0], [-0.1, 2.49, 0], [0, 0, 2.99]]}, {"site": "Ta", "mean": 5.86, "tensor": [[6.84, 0, 0], [0, 6.84, 0], [0, 0, 3.9]]}, {"site": "Sb", "mean": 4.48, "tensor": [[5.35, 0, 0], [0, 5.35, 0], [0, 0, 2.75]]}, {"site": "O", "mean": -2.17, "tensor": [[-2.54, -0.77, -0.1], [-0.87, -2.35, -0.61], [0.03, -0.6, -1.61]]}]}, "structure": {"cell": {"a": 5.287, "c": 9.955}, "sites": [["Ca", "2b", 0, 0, 0], ["Ta", "2c", "1/3", "2/3", 0.25], ["Sb", "2d", "2/3", "1/3", 0.25], ["O", "12i", -0.001, 0.3705, 0.1413]], "relaxed_in": "r²SCAN", "starting_structure": "a calculated one from the Alexandria database"}, "ground_state": {"method": "r²SCAN", "program": "dft", "energy_above_hull_meV_per_atom": 63, "magnetic_order": "none"}, "run_times": {"this_property": ["HSE06 single point (18 atoms, 12 k-points): 11 s on 16 vCPUs (Intel Xeon).", "HSE06 DFPT permittivity and Born charges with their ground state (18 atoms, 12 k-points, further k-points of its own for the field's response): 48 s on 16 vCPUs (Intel Xeon).", "Together these used 16 vCPU-minutes."]}}